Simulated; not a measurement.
{"material": "amorphous La₀.₆Ga₀.₄O₁.₅ on Si", "family": "amorphous insulators on silicon, germanium and other cubic channels", "design": {"channel": "Si", "host": "La", "guest": "Ga", "share": 0.4, "nitrogen": 0}, "what": "one periodic stack of amorphous La₀.₆Ga₀.₄O₁.₅ and Si(001), with two interfaces", "formula": "Ga18La26O82Si88", "method": "A stack is periodic, with two abrupt interfaces on Si(001), and has no native oxide, interlayer, hydrogen or fixed charge. The insulator has just enough extra anions to take the electrons of the faces' cut bonds. The insulator was melted and quenched between the faces by the learned potential PET-MAD, with every mass set to 25 u, under restraints that keep the channel whole, its back bonds free of anions, the anions apart and the film unpolarised. Then r²SCAN relaxed it for up to about eight steps at one k-point, with the channel's inner planes held, and lined up the two sides by the potentials at their atoms. The insulator's edges are medians over 6 cells of the glass alone, which PET-MAD quenched and r²SCAN relaxed. They are from PBE0 with 1/ε∞ of exact exchange, in one snapshot of PET-MAD's zero-point and 300 K vibrations. The channel's edges are HSE06's at r²SCAN's lattice, with the valence edge raised as spin–orbit coupling raises r²SCAN's. The code is our DFT code, but for the channel's lattice and spin–orbit shift and the glass's ε∞, which are VASP's.", "check_against_measurements": {"summary": "This method failed its check, against internal photoemission from one group on 12 channels and photoemission from seven groups on silicon. Between channels, a change in the insulator's conduction edge over the channel's valence edge was 0.68 eV off (root mean square), where 0.5 was allowed and predicting no change gives 0.70. A change of insulator was 0.69 eV off for electrons, against 0.64, and 0.87 for holes, against 0.92. Without silica, both were about twice as far off as predicting no change. Against internal photoemission, the conduction edges of insulators other than silica lay 0.5 eV too low on silicon, on average, and 0.5 eV too high on germanium. Barriers for holes were 0.7 eV too high on average, and Al₂O₃'s and HfO₂'s on silicon 0.9 to 2.3 eV too high. Nine of the alloy channels weren't compared, SiGe among them. The channel's gap, which the barrier for electrons subtracts, is unchecked, as are the density, the permittivity and the bonds.", "properties": {}}, "caveats": ["The potential feels no long-range field, and it sets where the ions near the interface end up, and so the interface's dipole. Melting eight pairs again in r²SCAN moved their mean barriers by up to 0.7 eV, and the standard errors leave that out.", "A stack has a gap if r²SCAN gives it over 0.3 eV at its one k-point. The others are averaged in, and the mean is unsound if they are the majority.", "By our own rule, a cell is partly crystallised if its cations' strongest Bragg peak is over half a perfect crystal's. Glassy ones have 0.15 to 0.4 of it, and some lie between.", "The hybrid's gaps of these glasses can miss those of real films by about 2 eV either way. Silica's is 9.9 eV against a measured 8.9 (Afanas'ev and Stesmans, 2000)."], "against_photoemission": "This very pair wasn't compared. In the check's AlLaO₃ on Si, the insulator's conduction edge over the channel's valence edge is within 0.1 eV of one group's measured value, and the barrier for holes is 0.36 eV above what follows from that group's gap of the insulator. In the check's LaLuO₃ on Si, the insulator's conduction edge over the channel's valence edge is 0.12 eV below one group's measured value, and the barrier for holes is 0.21 eV above what follows from that group's gap of the insulator. In the check's LaScO₃ on Si, the insulator's conduction edge over the channel's valence edge is 0.18 eV below one group's measured value, and the barrier for holes is within 0.1 eV of what follows from that group's gap of the insulator. This design may miss by another amount.", "this_stack": {"electron_barrier_ev": 1.588, "hole_barrier_ev": 2.654, "r2scan_gap_at_one_k_point_ev": 1.084}, "mean_of_all_stacks": {"electron_barrier_ev": 1.257, "hole_barrier_ev": 2.986, "percent_with_a_gap": 100.0}, "partly_crystallised": false, "strongest_bragg_peak_of_the_cations": 0.227, "mean_atom_of_the_channel_faces": {"bonds_to_insulator_anions": 2.0, "bonds_to_insulator_cations": 0.0, "bonds_along_the_face": 0.0, "share_with_under_four_bonds": 0.0}, "largest_force_left_ev_angstrom": 0.357, "quench_ps": 14.4, "structure_from_learned_potential": {"lattice_angstrom": [[10.88, 0.0, 0.0], [0.0, 10.88, 0.0], [0.0, 0.0, 31.558]], "sites_fractional": [["Si", 0.9901, 0.9845, 0.4356], ["Si", 0.2679, 0.2658, 0.4291], ["Si", 0.0198, 0.5171, 0.4303], ["Si", 0.2256, 0.7272, 0.4288], ["Si", 0.523, 0.0128, 0.4299], ["Si", 0.7115, 0.2331, 0.4317], ["Si", 0.469, 0.4759, 0.4336], ["Si", 0.7769, 0.7817, 0.4301], ["Si", 0.1271, 0.3763, 0.3872], ["Si", 0.3766, 0.1212, 0.3886], ["Si", 0.122, 0.8763, 0.3888], ["Si", 0.3736, 0.6225, 0.3889], ["Si", 0.6151, 0.3767, 0.3878], ["Si", 0.8757, 0.1304, 0.3931], ["Si", 0.6314, 0.8781, 0.3864], ["Si", 0.8766, 0.6278, 0.3887], ["Si", 0.9984, 0.2502, 0.3463], ["Si", 0.2495, 0.9993, 0.3456], ["Si", 0.9997, 0.7513, 0.3445], ["Si", 0.2507, 0.5009, 0.344], ["Si", 0.4973, 0.2479, 0.3442], ["Si", 0.7559, 0.0055, 0.3452], ["Si", 0.5008, 0.7495, 0.346], ["Si", 0.7489, 0.5003, 0.3461], ["Si", 0.125, 0.125, 0.3017], ["Si", 0.375, 0.375, 0.3017], ["Si", 0.125, 0.625, 0.3017], ["Si", 0.375, 0.875, 0.3017], ["Si", 0.625, 0.125, 0.3017], ["Si", 0.875, 0.375, 0.3017], ["Si", 0.625, 0.625, 0.3017], ["Si", 0.875, 0.875, 0.3017], ["Si", 0.0, 0.0, 0.2586], ["Si", 0.25, 0.25, 0.2586], ["Si", 0.0, 0.5, 0.2586], ["Si", 0.25, 0.75, 0.2586], ["Si", 0.5, 0.0, 0.2586], ["Si", 0.75, 0.25, 0.2586], ["Si", 0.5, 0.5, 0.2586], ["Si", 0.75, 0.75, 0.2586], ["Si", 0.125, 0.375, 0.2155], ["Si", 0.375, 0.125, 0.2155], ["Si", 0.125, 0.875, 0.2155], ["Si", 0.375, 0.625, 0.2155], ["Si", 0.625, 0.375, 0.2155], ["Si", 0.875, 0.125, 0.2155], ["Si", 0.625, 0.875, 0.2155], ["Si", 0.875, 0.625, 0.2155], ["Si", 0.0, 0.25, 0.1724], ["Si", 0.25, 0.0, 0.1724], ["Si", 0.0, 0.75, 0.1724], ["Si", 0.25, 0.5, 0.1724], ["Si", 0.5, 0.25, 0.1724], ["Si", 0.75, 0.0, 0.1724], ["Si", 0.5, 0.75, 0.1724], ["Si", 0.75, 0.5, 0.1724], ["Si", 0.125, 0.125, 0.1293], ["Si", 0.375, 0.375, 0.1293], ["Si", 0.125, 0.625, 0.1293], ["Si", 0.375, 0.875, 0.1293], ["Si", 0.625, 0.125, 0.1293], ["Si", 0.875, 0.375, 0.1293], ["Si", 0.625, 0.625, 0.1293], ["Si", 0.875, 0.875, 0.1293], ["Si", 0.0076, 0.9933, 0.0865], ["Si", 0.2552, 0.2467, 0.0878], ["Si", 0.0013, 0.5005, 0.0855], ["Si", 0.2518, 0.746, 0.0842], ["Si", 0.5028, 0.9977, 0.0856], ["Si", 0.754, 0.2488, 0.0846], ["Si", 0.5065, 0.493, 0.0869], ["Si", 0.7462, 0.7549, 0.0855], ["Si", 0.1374, 0.3754, 0.0455], ["Si", 0.3792, 0.1231, 0.0438], ["Si", 0.1282, 0.8703, 0.0392], ["Si", 0.3835, 0.6158, 0.0444], ["Si", 0.6307, 0.3745, 0.04], ["Si", 0.8884, 0.1226, 0.0445], ["Si", 0.6217, 0.8782, 0.0389], ["Si", 0.8769, 0.6322, 0.0438], ["Si", 0.0421, 0.2267, 0.0047], ["Si", 0.2447, 0.0127, 0.9995], ["Si", 0.9734, 0.7741, 0.9969], ["Si", 0.2814, 0.473, 0.0009], ["Si", 0.4869, 0.2593, 0.9992], ["Si", 0.774, 0.9918, 0.0011], ["Si", 0.5137, 0.7229, 0.999], ["Si", 0.7367, 0.5296, 0.0006], ["O", 0.4854, 0.7277, 0.6318], ["La", 0.1292, 0.0931, 0.8017], ["O", 0.3083, 0.9741, 0.9548], ["O", 0.5929, 0.891, 0.9235], ["O", 0.0408, 0.8656, 0.8136], ["La", 0.9002, 0.237, 0.6318], ["O", 0.2128, 0.1099, 0.6628], ["Ga", 0.8825, 0.8131, 0.8064], ["O", 0.9478, 0.0295, 0.6554], ["O", 0.3309, 0.7777, 0.73], ["Ga", 0.3521, 0.1234, 0.628], ["O", 0.3242, 0.7901, 0.8799], ["O", 0.4483, 0.0472, 0.8883], ["O", 0.6195, 0.7509, 0.7569], ["Ga", 0.7874, 0.0389, 0.8398], ["Ga", 0.1845, 0.0913, 0.5117], ["La", 0.1099, 0.7463, 0.74], ["O", 0.7005, 0.1434, 0.6188], ["O", 0.3617, 0.2387, 0.587], ["Ga", 0.0668, 0.0823, 0.6919], ["O", 0.2151, 0.7354, 0.5969], ["O", 0.6371, 0.5637, 0.8866], ["La", 0.635, 0.941, 0.6365], ["La", 0.1072, 0.5796, 0.6363], ["O", 0.1165, 0.0536, 0.8873], ["O", 0.3678, 0.3694, 0.4447], ["Ga", 0.417, 0.8805, 0.9188], ["La", 0.4726, 0.5542, 0.5861], ["La", 0.6663, 0.572, 0.8082], ["O", 0.3807, 0.3633, 0.9843], ["La", 0.7329, 0.5217, 0.489], ["O", 0.8491, 0.3416, 0.5621], ["La", 0.2463, 0.3321, 0.6908], ["O", 0.4151, 0.7545, 0.5478], ["Ga", 0.9152, 0.8623, 0.6509], ["O", 0.0155, 0.6238, 0.8702], ["O", 0.5733, 0.0083, 0.7215], ["O", 0.7414, 0.3002, 0.4766], ["O", 0.4425, 0.4102, 0.7338], ["O", 0.1139, 0.3511, 0.6247], ["O", 0.8182, 0.0928, 0.5282], ["O", 0.2606, 0.4745, 0.5573], ["O", 0.7889, 0.9542, 0.7889], ["O", 0.1989, 0.643, 0.8012], ["O", 0.2718, 0.7758, 0.4747], ["O", 0.2498, 0.2166, 0.7537], ["La", 0.385, 0.7678, 0.8037], ["La", 0.6656, 0.3621, 0.906], ["Ga", 0.7623, 0.7166, 0.7237], ["O", 0.3145, 0.976, 0.7954], ["La", 0.1688, 0.6434, 0.5313], ["O", 0.7723, 0.3868, 0.7977], ["La", 0.0197, 0.494, 0.9284], ["O", 0.866, 0.8785, 0.9843], ["Ga", 0.3812, 0.8699, 0.5076], ["O", 0.4329, 0.1849, 0.6768], ["O", 0.958, 0.4616, 0.4728], ["O", 0.123, 0.6219, 0.4467], ["O", 0.2836, 0.9811, 0.5342], ["O", 0.4334, 0.7386, 0.9561], ["O", 0.8262, 0.8552, 0.6019], ["O", 0.2968, 0.1845, 0.8406], ["Ga", 0.3626, 0.815, 0.6019], ["La", 0.4553, 0.607, 0.6965], ["O", 0.8922, 0.6998, 0.7615], ["O", 0.7236, 0.5541, 0.7165], ["La", 0.3421, 0.0074, 0.7192], ["O", 0.5256, 0.5222, 0.4777], ["O", 0.0034, 0.7202, 0.9501], ["O", 0.8697, 0.4915, 0.6379], ["O", 0.5088, 0.1942, 0.7923], ["Ga", 0.8969, 0.3258, 0.8298], ["O", 0.5305, 0.1993, 0.9536], ["La", 0.3644, 0.3565, 0.8024], ["O", 0.7003, 0.1411, 0.8774], ["La", 0.5836, 0.2396, 0.7228], ["O", 0.9869, 0.5958, 0.5636], ["O", 0.4589, 0.3581, 0.8864], ["O", 0.4568, 0.5682, 0.8216], ["La", 0.7908, 0.8842, 0.5337], ["O", 0.0326, 0.4017, 0.8046], ["O", 0.619, 0.9661, 0.5613], ["Ga", 0.1126, 0.5324, 0.8328], ["O", 0.3178, 0.5236, 0.6532], ["O", 0.4878, 0.9421, 0.4726], ["O", 0.7696, 0.3163, 0.69], ["O", 0.7, 0.5604, 0.5585], ["O", 0.7996, 0.4879, 0.9564], ["O", 0.0427, 0.0259, 0.482], ["La", 0.1004, 0.8328, 0.8828], ["O", 0.7445, 0.0729, 0.959], ["Ga", 0.6067, 0.0611, 0.919], ["La", 0.307, 0.2017, 0.9092], ["O", 0.201, 0.2099, 0.4701], ["O", 0.1009, 0.5196, 0.7108], ["O", 0.6334, 0.6346, 0.9848], ["O", 0.8626, 0.9341, 0.8807], ["O", 0.728, 0.7325, 0.4755], ["O", 0.9173, 0.1546, 0.8301], ["O", 0.8794, 0.8846, 0.4473], ["O", 0.0297, 0.7585, 0.671], ["La", 0.3915, 0.5577, 0.8967], ["O", 0.2138, 0.4489, 0.8708], ["O", 0.8851, 0.3487, 0.887], ["O", 0.548, 0.9333, 0.8178], ["O", 0.404, 0.9627, 0.6275], ["O", 0.1182, 0.9781, 0.7335], ["O", 0.2261, 0.526, 0.9573], ["La", 0.7512, 0.7448, 0.9091], ["O", 0.1409, 0.1204, 0.9863], ["O", 0.1139, 0.2023, 0.5498], ["O", 0.7742, 0.8367, 0.6856], ["O", 0.7721, 0.7297, 0.8393], ["O", 0.0008, 0.2881, 0.9604], ["O", 0.5742, 0.4786, 0.6435], ["Ga", 0.2127, 0.3204, 0.5783], ["La", 0.6406, 0.1685, 0.5523], ["Ga", 0.8508, 0.5074, 0.5795], ["O", 0.6174, 0.1223, 0.4463], ["Ga", 0.7234, 0.4657, 0.6658], ["O", 0.0183, 0.2429, 0.7036], ["La", 0.9359, 0.1309, 0.9112], ["Ga", 0.4389, 0.0687, 0.8254], ["La", 0.9324, 0.419, 0.7346], ["La", 0.9468, 0.2471, 0.5037], ["Ga", 0.6295, 0.922, 0.767]]}, "structure_after_r2scan": {"lattice_angstrom": [[10.88, 0.0, 0.0], [0.0, 10.88, 0.0], [0.0, 0.0, 31.558]], "sites_fractional": [["Si", 0.9832, 0.9892, 0.4336], ["Si", 0.2708, 0.2688, 0.4292], ["Si", 0.0156, 0.5155, 0.4307], ["Si", 0.2258, 0.7283, 0.4294], ["Si", 0.521, 0.0168, 0.4302], ["Si", 0.7099, 0.2386, 0.4273], ["Si", 0.4734, 0.4779, 0.4295], ["Si", 0.7747, 0.7831, 0.4312], ["Si", 0.1252, 0.3753, 0.388], ["Si", 0.3736, 0.1211, 0.3886], ["Si", 0.1217, 0.8785, 0.3896], ["Si", 0.3719, 0.6254, 0.3881], ["Si", 0.613, 0.3775, 0.3836], ["Si", 0.872, 0.1311, 0.3909], ["Si", 0.6288, 0.8783, 0.3874], ["Si", 0.8727, 0.6273, 0.3895], ["Si", 0.9987, 0.2503, 0.3457], ["Si", 0.2487, 0.9986, 0.3453], ["Si", 0.9993, 0.7507, 0.3452], ["Si", 0.2491, 0.5005, 0.3442], ["Si", 0.4946, 0.2449, 0.343], ["Si", 0.7532, 0.0036, 0.3448], ["Si", 0.5007, 0.7502, 0.3456], ["Si", 0.7495, 0.5013, 0.3449], ["Si", 0.125, 0.125, 0.3017], ["Si", 0.375, 0.375, 0.3017], ["Si", 0.125, 0.625, 0.3017], ["Si", 0.375, 0.875, 0.3017], ["Si", 0.625, 0.125, 0.3017], ["Si", 0.875, 0.375, 0.3017], ["Si", 0.625, 0.625, 0.3017], ["Si", 0.875, 0.875, 0.3017], ["Si", 0.0, 0.0, 0.2586], ["Si", 0.25, 0.25, 0.2586], ["Si", 0.0, 0.5, 0.2586], ["Si", 0.25, 0.75, 0.2586], ["Si", 0.5, 0.0, 0.2586], ["Si", 0.75, 0.25, 0.2586], ["Si", 0.5, 0.5, 0.2586], ["Si", 0.75, 0.75, 0.2586], ["Si", 0.125, 0.375, 0.2155], ["Si", 0.375, 0.125, 0.2155], ["Si", 0.125, 0.875, 0.2155], ["Si", 0.375, 0.625, 0.2155], ["Si", 0.625, 0.375, 0.2155], ["Si", 0.875, 0.125, 0.2155], ["Si", 0.625, 0.875, 0.2155], ["Si", 0.875, 0.625, 0.2155], ["Si", 0.0, 0.25, 0.1724], ["Si", 0.25, 0.0, 0.1724], ["Si", 0.0, 0.75, 0.1724], ["Si", 0.25, 0.5, 0.1724], ["Si", 0.5, 0.25, 0.1724], ["Si", 0.75, 0.0, 0.1724], ["Si", 0.5, 0.75, 0.1724], ["Si", 0.75, 0.5, 0.1724], ["Si", 0.125, 0.125, 0.1293], ["Si", 0.375, 0.375, 0.1293], ["Si", 0.125, 0.625, 0.1293], ["Si", 0.375, 0.875, 0.1293], ["Si", 0.625, 0.125, 0.1293], ["Si", 0.875, 0.375, 0.1293], ["Si", 0.625, 0.625, 0.1293], ["Si", 0.875, 0.875, 0.1293], ["Si", 0.004, 0.9966, 0.0862], ["Si", 0.2534, 0.2476, 0.0883], ["Si", 0.9984, 0.5023, 0.0859], ["Si", 0.2494, 0.7473, 0.0847], ["Si", 0.5021, 0.9978, 0.0863], ["Si", 0.7523, 0.2502, 0.0844], ["Si", 0.5038, 0.4949, 0.0869], ["Si", 0.7449, 0.7549, 0.0855], ["Si", 0.1311, 0.3751, 0.0468], ["Si", 0.3773, 0.1226, 0.0451], ["Si", 0.1234, 0.8709, 0.04], ["Si", 0.3766, 0.6154, 0.0447], ["Si", 0.6268, 0.3755, 0.04], ["Si", 0.8837, 0.1244, 0.0431], ["Si", 0.6171, 0.8766, 0.0394], ["Si", 0.8733, 0.6315, 0.0432], ["Si", 0.0397, 0.2296, 0.004], ["Si", 0.2407, 0.0142, 0.0016], ["Si", 0.9689, 0.7756, 0.9971], ["Si", 0.2728, 0.4711, 0.0021], ["Si", 0.4804, 0.2605, 0.0002], ["Si", 0.7671, 0.9899, 0.0013], ["Si", 0.5048, 0.7234, 0.9993], ["Si", 0.7291, 0.5319, 0.0001], ["O", 0.4587, 0.7322, 0.6348], ["La", 0.1013, 0.1001, 0.8022], ["O", 0.3013, 0.9774, 0.9564], ["O", 0.5751, 0.8951, 0.9226], ["O", 0.0124, 0.8712, 0.8122], ["La", 0.8711, 0.2483, 0.6387], ["O", 0.1767, 0.1235, 0.6632], ["Ga", 0.8547, 0.8174, 0.8067], ["O", 0.9148, 0.0375, 0.656], ["O", 0.2972, 0.7857, 0.7299], ["Ga", 0.3162, 0.123, 0.6286], ["O", 0.3024, 0.7946, 0.8811], ["O", 0.4277, 0.0549, 0.8893], ["O", 0.5843, 0.7626, 0.7581], ["Ga", 0.7663, 0.0447, 0.8402], ["Ga", 0.1709, 0.1002, 0.5109], ["La", 0.0762, 0.7557, 0.738], ["O", 0.6691, 0.1677, 0.6326], ["O", 0.3349, 0.2401, 0.5883], ["Ga", 0.0338, 0.0882, 0.693], ["O", 0.2201, 0.7201, 0.586], ["O", 0.6102, 0.5695, 0.887], ["La", 0.5946, 0.9673, 0.6463], ["La", 0.0817, 0.5894, 0.6349], ["O", 0.0903, 0.0552, 0.8897], ["O", 0.3733, 0.3721, 0.4424], ["Ga", 0.4006, 0.8829, 0.919], ["La", 0.4336, 0.5615, 0.5893], ["La", 0.6343, 0.5789, 0.8082], ["O", 0.3722, 0.362, 0.9859], ["La", 0.7322, 0.5304, 0.4927], ["O", 0.8136, 0.3392, 0.5682], ["La", 0.2158, 0.3388, 0.6916], ["O", 0.4446, 0.7917, 0.5497], ["Ga", 0.8734, 0.8719, 0.648], ["O", 0.9804, 0.6338, 0.8696], ["O", 0.5424, 0.0182, 0.7239], ["O", 0.7456, 0.3172, 0.4691], ["O", 0.4068, 0.4178, 0.7347], ["O", 0.085, 0.3613, 0.6241], ["O", 0.7488, 0.1036, 0.5314], ["O", 0.2362, 0.4694, 0.5548], ["O", 0.7609, 0.9604, 0.7893], ["O", 0.166, 0.6527, 0.799], ["O", 0.2693, 0.7679, 0.4769], ["O", 0.2205, 0.2232, 0.7548], ["La", 0.3534, 0.7756, 0.8037], ["La", 0.6433, 0.3689, 0.905], ["Ga", 0.7259, 0.7278, 0.7247], ["O", 0.2861, 0.9839, 0.7966], ["La", 0.1267, 0.623, 0.527], ["O", 0.7467, 0.3991, 0.801], ["La", 0.0079, 0.4991, 0.9273], ["O", 0.8617, 0.8793, 0.9839], ["Ga", 0.3674, 0.8775, 0.5076], ["O", 0.4039, 0.1842, 0.6759], ["O", 0.9639, 0.4711, 0.4765], ["O", 0.1205, 0.6233, 0.4438], ["O", 0.2613, 0.9819, 0.5331], ["O", 0.4233, 0.7394, 0.9565], ["O", 0.767, 0.8768, 0.6023], ["O", 0.2671, 0.1913, 0.8432], ["Ga", 0.3497, 0.824, 0.5998], ["La", 0.424, 0.6159, 0.6982], ["O", 0.8595, 0.7048, 0.7607], ["O", 0.6762, 0.5685, 0.7175], ["La", 0.3094, 0.013, 0.7196], ["O", 0.5342, 0.5272, 0.4723], ["O", 0.003, 0.723, 0.9505], ["O", 0.837, 0.4991, 0.6424], ["O", 0.4795, 0.2052, 0.7939], ["Ga", 0.8737, 0.3332, 0.831], ["O", 0.5215, 0.2033, 0.9541], ["La", 0.3312, 0.3643, 0.804], ["O", 0.6811, 0.1459, 0.8782], ["La", 0.5494, 0.2501, 0.723], ["O", 0.9515, 0.5903, 0.5651], ["O", 0.4326, 0.3643, 0.8889], ["O", 0.4255, 0.5758, 0.8221], ["La", 0.679, 0.9036, 0.5376], ["O", 0.008, 0.4101, 0.8048], ["O", 0.5452, 0.02, 0.5752], ["Ga", 0.0812, 0.5465, 0.8324], ["O", 0.289, 0.5305, 0.6526], ["O", 0.4872, 0.951, 0.475], ["O", 0.7408, 0.3322, 0.6972], ["O", 0.6659, 0.5502, 0.5609], ["O", 0.788, 0.4921, 0.9552], ["O", 0.0289, 0.044, 0.4791], ["La", 0.0764, 0.8404, 0.8821], ["O", 0.7307, 0.0687, 0.9593], ["Ga", 0.5885, 0.0648, 0.9195], ["La", 0.2871, 0.204, 0.9124], ["O", 0.215, 0.215, 0.472], ["O", 0.0688, 0.5332, 0.7088], ["O", 0.6254, 0.6371, 0.985], ["O", 0.8419, 0.9373, 0.8798], ["O", 0.7233, 0.74, 0.4771], ["O", 0.893, 0.1617, 0.8296], ["O", 0.8804, 0.8838, 0.4455], ["O", 0.9964, 0.7708, 0.6653], ["La", 0.3695, 0.566, 0.8976], ["O", 0.1828, 0.4682, 0.8716], ["O", 0.867, 0.3518, 0.8882], ["O", 0.5175, 0.9423, 0.8194], ["O", 0.3569, 0.9599, 0.6348], ["O", 0.0877, 0.984, 0.7338], ["O", 0.2147, 0.5209, 0.9584], ["La", 0.7316, 0.7474, 0.9087], ["O", 0.1423, 0.1252, 0.9878], ["O", 0.0914, 0.205, 0.5487], ["O", 0.7423, 0.8477, 0.687], ["O", 0.7412, 0.7366, 0.8386], ["O", 0.0057, 0.2901, 0.9585], ["O", 0.541, 0.4696, 0.6439], ["Ga", 0.185, 0.3219, 0.5785], ["La", 0.5946, 0.2142, 0.5693], ["Ga", 0.8154, 0.5072, 0.5846], ["O", 0.6161, 0.1288, 0.4426], ["Ga", 0.6876, 0.4732, 0.6689], ["O", 0.9884, 0.2504, 0.7066], ["La", 0.9124, 0.137, 0.9123], ["Ga", 0.4106, 0.0784, 0.8268], ["La", 0.9029, 0.4347, 0.7365], ["La", 0.9039, 0.2278, 0.5112], ["Ga", 0.5996, 0.9321, 0.7695]]}, "definitions": "The barrier for holes is the channel's valence edge less the insulator's, and that for electrons is the insulator's conduction edge less the channel's. By our own rule, the glass's valence edge passes over one filled level for every 20 anions, which in oxides usually puts it 0.2 to 0.7 eV under the highest, and with nitrogen can put it further. Its conduction edge passes over up to as many empty levels that are spread over fewer than ten atoms.", "run_times": ["r²SCAN and HSE06 on the channel's crystal in our DFT code (8 atoms): 26 s on 16 vCPUs (Intel Xeon).", "melt, quench and vibrations of the glass with PET-MAD, 6 runs (100 atoms): 925 to 2,149 s each on 4 vCPUs (AMD EPYC, Intel Xeon).", "r²SCAN relaxation of the glass in our DFT code, 6 runs (100 atoms): 144 to 600 s each on 16 vCPUs (AMD EPYC).", "levels of the glass in our DFT code, once with HSE06 and twice with dielectric-dependent PBE0, 6 runs (100 atoms): 343 to 1,923 s each on 16 vCPUs (AMD EPYC, Intel Xeon).", "melt and quench of the insulator on the channel with PET-MAD, 10 runs (214 atoms): 985 to 3,556 s each on 16 vCPUs (AMD EPYC).", "r²SCAN relaxation of the stack in our DFT code, 10 runs (214 atoms): 149 to 768 s each on 16 vCPUs (AMD EPYC, Intel Xeon)."]}